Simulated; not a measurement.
{"formula": "Tl2InGaI4", "space_group": "P2/m", "property": "spin–orbit splittings at the band edges", "method": {"name": "r²SCAN with spin–orbit coupling", "program": "dft", "known_error": "In our tests on 11 semiconductors with no atom heavier than tellurium, r²SCAN's split-off energies were typically 5% under the measured ones (in Carrier and Wei, arXiv:cond-mat/0403409), while its gaps are usually too narrow, and its spin splittings have had only one test against measurement (Sakano et al., arXiv:1205.3005)."}, "notes": ["The bands, and so the gap, were made self-consistent with spin–orbit coupling, with no atom moved.", "The crystal has an inversion, which with time reversal keeps every level twofold, so no band's spins are split.", "Coordinates of k are in the reciprocal axes of the conventional cell.", "The remaining notes are on the crystal's structure and ground state.", "Without spin–orbit coupling, the gap in r²SCAN+rVV10 of a halide of Tl or Pb is typically about 10% too narrow.", "With spin–orbit coupling a gap in r²SCAN+rVV10 is usually too narrow, so it needn't be nearer the real one than the gap without."], "structure": {"cell": {"a": 8.372, "b": 4.814, "c": 8.371, "beta": 109.32}, "sites": [["Tl", "1a", 0, 0, 0], ["Tl", "1e", 0.5, 0.5, 0], ["In", "1f", 0, 0.5, 0.5], ["Ga", "1g", 0.5, 0, 0.5], ["I", "2m", 0.2547, 0, 0.7408], ["I", "2n", 0.2621, 0.5, 0.2643]], "relaxed_in": "r²SCAN+rVV10", "starting_structure": "a calculated one from the Alexandria database"}, "values": {"r²SCAN_gap_without_the_coupling_eV": 1.51, "r²SCAN_gap_with_the_coupling_eV": 1.32, "valence_top_at": "Γ", "conduction_bottom_at": "zone-boundary point k = (0.5, 0.5, −0.5)", "valence_spin_splitting_meV": 0, "valence_spin_splitting_coefficient_α_eV_Å": 0, "conduction_spin_splitting_meV": 0, "conduction_spin_splitting_coefficient_α_eV_Å": 0}, "ground_state": {"method": "r²SCAN+rVV10", "program": "dft", "energy_above_hull_meV_per_atom": 76, "magnetic_order": "none"}, "notes_on_the_results": {"notes": ["Without the coupling, neither edge is a threefold level that lies clear of the other bands, so no split-off energy is given."]}, "run_times": {"this_property": ["r²SCAN single point, 2 runs (8 atoms): 10 s (32 k-points) and 21 s (120 k-points) on 4 vCPUs (Intel Xeon).", "r²SCAN single point with band energies (8 atoms, 32 k-points, bands at 88 k-points): 10 s on 16 vCPUs (Intel Xeon).", "r²SCAN single point with band energies (8 atoms, 32 k-points, bands at 28 k-points): 17 s on 4 vCPUs (Intel Xeon).", "r²SCAN+SOC single point with band energies (8 atoms, 32 k-points, with a search for the band edges over many further k-points): 16 s on 16 vCPUs (Intel Xeon).", "Together these used 10 vCPU-minutes."]}}